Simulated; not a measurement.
{"title": "On β-ZrF₄(100), one Zr atom takes 2 Cl in exchange for the surface's halide", "sort": "ligand exchange", "process": "A model of a step in thermal atomic layer etching. Materials and reagents are varied systematically, so this pair needn't be a known or workable etch.", "surface": "β-ZrF₄(100). The reacting atom is one of the top Zr atoms, chosen for its low coordination. It starts with 6 F as neighbours, of which 1 F is terminal.", "notation": "Each energy is that of its equation's right side less the left, so it's negative where energy is released. What isn't in square brackets is a gas.", "series": [{"series": "On fluorides and fluorinated surfaces, a metal atom takes 2 Cl in exchange for the surface's halide", "what_changes": "the surface", "here": "β-ZrF₄(100)"}, {"series": "On surfaces of ZrF₄, a metal atom takes 2 Cl in exchange for the surface's halide", "what_changes": "the face or the site", "here": "β-ZrF₄(100)"}, {"series": "On β-ZrF₄(100), one Zr atom takes 2 of an anionic ligand in exchange for the surface's halide", "what_changes": "the ligand", "here": "Cl"}, {"series": "On β-ZrF₄(100), one Zr atom takes one Cl after another", "what_changes": "their number", "here": 2}], "method": {"slab": "The slab was cut from the crystal, at r²SCAN+rVV10's lattice, as a stoichiometric and nonpolar one whose ending the learned potential PET-MAD chose. Both its sides were relaxed in r²SCAN+rVV10 before its lowest atoms were held. For this record DFT relaxed all but the 54 held atoms of the slab's 160 (Zr₃₂F₁₂₈), in a periodic cell of 12.59 by 12.59 Å at 75° (1.54 nm²) that is 32.5 Å high.", "dft": "Plane-wave PAW DFT in our DFT code, with a cutoff of 570 eV (around which the plane waves fade out), the Γ point alone, Gaussian smearing of 0.02 eV and a dipole correction. Each gas is one molecule in a box, at the same cutoff. Structures were converged on r²SCAN+rVV10's own forces, to 0.03 eV/Å unless a doubt says otherwise, by our optimiser, in which a learned potential only chooses the next point. Each energy is then a single point with a search for lower electronic states, magnetic ones included. The values in HSE06-D3(BJ), rev-vdW-DF2, RPBE and ωB97M-V are such single points on r²SCAN+rVV10's structures, and not those methods' own minima or saddles. RPBE has no dispersion term, so can put a state that dispersion binds, as it does a large adsorbed molecule, far too high.", "search": "Each changed surface was searched with the potential PET-MAD-S 1.6, learned from r²SCAN without spin, with D3(BJ) added, in 144 to 480 relaxations from random starts, short hot dynamics, ligands placed anew and hops of anions. Only forms in which every ligand is whole and bonded to the reacting atom, and no other metal atom has moved by over 1.6 Å, were counted. Those counts include a deeper search, from new starts and with more moves of anions, for the surface with 2 Cl on its Zr atom and 2 F fewer and the surface without its Zr atom and 4 F. The vacancy was also searched without the limit on moves, which gained 0.1 eV at most. Molecules' shapes and spins were searched with the learned potential OrbMol-v2. DFT relaxed the lowest one or few of each, and its own lowest is given. A lower form may exist.", "crystal": "The bulk crystal is ZrF₄ in the space group C2/c, relaxed in r²SCAN+rVV10, with a 3×3×4 mesh of k-points."}, "known_errors": ["This sort missed our check against the temperatures at which chlorosilanes and TiCl₄ begin to etch fluoride powders, which tests only an order. Over 17 cases, the energy of an atom's whole removal from one flat face in r²SCAN+rVV10 put 28 of 38 like pairs (74%) in the measured order, where the mark was 75% and chance gives 50%. Those cases rest on seven slabs, and no other ligand or sort of surface was tested.", "A search with twice the effort and another seed led DFT to a form of one of the changed surfaces over 0.1 eV lower in 11 of 46 repeated cases (by up to 1.33 eV). Those repeats were made without any deeper search. On halides, slabs with 1.5 to 2.1 times the atoms changed 12 cases' energies by 0.076 eV on average (2.1% of their mean size), and by at most 0.22. VASP, on the same structures and where it found the same total moments, changed 26 cases' energies by 0.035 eV on average (1.3% of their mean size), and by at most 0.18. A finer k-mesh changed 24 cases' energies by 0.007 eV on average (0.2% of their mean size), and by at most 0.08.", "With two or more ligands on the atom, one search alone can miss a far lower form. ", "Molecules and crystals passed our check of the changes between like cases, against measured or tabulated enthalpies, which include the vibrations that these energies lack. r²SCAN+rVV10's mean errors, with their shares of the enthalpies' mean size, were 0.17 eV (5%) for 19 sublimations of halides, 0.10 eV (9%) for 13 gaseous dimers and adducts, 0.31 eV (33%) for 9 gas reactions that each exchange two to four F for Cl (half of it from InF₃ alone) and 0.33 eV (35%) for 4 reactions that form gaseous acetylacetonates. In the first two groups its values mostly lie above the enthalpies. On r²SCAN+rVV10's structures the four shares were 4, 8, 50 and 52% in HSE06-D3(BJ); 11, 10, 39 and 46% in rev-vdW-DF2; 43, 42, 41 and 53% in RPBE; 4, 5, 35 and 24% in ωB97M-V.", "Energies are electronic ones, extrapolated to no smearing, with no zero-point, thermal or entropy terms and no spin–orbit coupling. They hold for this slab and coverage, and the slab's size wasn't varied for this case.", "These are differences between minima. No barrier was calculated, nor any decomposition of the ligands, and each gas is the one written molecule, though some would condense or form larger ones."], "values": [{"quantity": "energy to take up the last ligand from its acid", "definition": "[the surface with 1 Cl on its Zr atom and 1 F fewer] + HCl → [the surface with 2 Cl on its Zr atom and 2 F fewer] + HF", "eV": {"r²SCAN+rVV10": 0.34, "HSE06-D3(BJ)": 0.25, "rev-vdW-DF2": 0.38, "RPBE": 0.61, "ωB97M-V": 0.32}, "agreement": "The 4 methods with dispersion agree on the sign, and span 0.13 eV, or 38% of r²SCAN+rVV10's value. RPBE, without dispersion, has the same sign as r²SCAN+rVV10."}, {"quantity": "energy for the atom to leave with its ligands", "definition": "[the surface with 2 Cl on its Zr atom and 2 F fewer] → [the surface without its Zr atom and 4 F] + ZrF₂Cl₂", "eV": {"r²SCAN+rVV10": 3.25, "HSE06-D3(BJ)": 2.96, "rev-vdW-DF2": 2.37, "RPBE": 0.13, "ωB97M-V": 3.34}, "agreement": "The 4 methods with dispersion agree on the sign, and span 0.97 eV, or 30% of r²SCAN+rVV10's value. RPBE, without dispersion, has the same sign as r²SCAN+rVV10."}, {"quantity": "energy for the atom to leave as its plain halide", "definition": "[the starting surface] → [the surface without its Zr atom and 4 F] + ZrF₄", "eV": {"r²SCAN+rVV10": 3.45, "HSE06-D3(BJ)": 3.1, "rev-vdW-DF2": 2.56, "RPBE": 0.65, "ωB97M-V": 3.49}, "agreement": "The 4 methods with dispersion agree on the sign, and span 0.93 eV, or 27% of r²SCAN+rVV10's value. RPBE, without dispersion, has the same sign as r²SCAN+rVV10."}, {"quantity": "energy of the whole removal from this site", "definition": "[the starting surface] + 2 HCl → [the surface without its Zr atom and 4 F] + ZrF₂Cl₂ + 2 HF", "eV": {"r²SCAN+rVV10": 3.84, "HSE06-D3(BJ)": 3.39, "rev-vdW-DF2": 3.02, "RPBE": 1.13, "ωB97M-V": 3.93}, "agreement": "The 4 methods with dispersion agree on the sign, and span 0.91 eV, or 24% of r²SCAN+rVV10's value. RPBE, without dispersion, has the same sign as r²SCAN+rVV10."}, {"quantity": "energy of the whole removal from the bulk crystal", "definition": "[one Zr atom's share of the bulk crystal] + 2 HCl → ZrF₂Cl₂ + 2 HF", "eV": {"r²SCAN+rVV10": 2.98, "HSE06-D3(BJ)": 2.58, "rev-vdW-DF2": 2.35, "RPBE": 0.85, "ωB97M-V": 3.06}, "agreement": "The 4 methods with dispersion agree on the sign, and span 0.71 eV, or 24% of r²SCAN+rVV10's value. RPBE, without dispersion, has the same sign as r²SCAN+rVV10."}, {"quantity": "energy to take up the last ligand from another reagent", "definition": "[the surface with 1 Cl on its Zr atom and 1 F fewer] + SiCl₄ → [the surface with 2 Cl on its Zr atom and 2 F fewer] + SiFCl₃", "eV": {"r²SCAN+rVV10": -0.2, "HSE06-D3(BJ)": -0.18, "rev-vdW-DF2": -0.1, "RPBE": 0.15, "ωB97M-V": -0.2}, "agreement": "The 4 methods with dispersion agree on the sign, and span 0.10 eV, or 50% of r²SCAN+rVV10's value. RPBE, without dispersion, has the opposite sign to r²SCAN+rVV10."}, {"quantity": "energy of the whole removal from this site by that reagent", "definition": "[the starting surface] + 2 SiCl₄ → [the surface without its Zr atom and 4 F] + ZrF₂Cl₂ + 2 SiFCl₃", "eV": {"r²SCAN+rVV10": 2.76, "HSE06-D3(BJ)": 2.52, "rev-vdW-DF2": 2.06, "RPBE": 0.2, "ωB97M-V": 2.88}, "agreement": "The 4 methods with dispersion agree on the sign, and span 0.82 eV, or 30% of r²SCAN+rVV10's value. RPBE, without dispersion, has the same sign as r²SCAN+rVV10."}], "states": {"about": "All of these are r²SCAN+rVV10's, unless a key names another method. An atom's number is its place in the cell, and a bonded neighbour is any atom within about 1.3 times the sum of the covalent radii. A slab's gap and edges are those of the whole thin slab at its k-points, surface states and underside included, so they aren't the material's own. Where a molecule has no bound empty level, its LUMO is a state of its box. The dipole is the whole cell's, and is positive where its positive end is on top. Numbers differ from state to state. Positions are those of the reacting atom, its ligands and their bonded neighbours, or of the atoms around a vacancy, with the vacuum along +z.", "each": [{"state": "the starting surface", "formula": "Zr₃₂F₁₂₈", "bonded_neighbours_Å": {"Zr25": "F143 1.87, F133 2.02, F110 2.03, F119 2.04, F124 2.05, F116 2.12"}, "bonds_that_tie_it_to_the_surface_Å": {"Zr25": [2.02, 2.03, 2.04, 2.05, 2.12]}, "bader_charges_e": {"Zr25": 2.88}, "gap_eV": {"r²SCAN+rVV10": 5.56, "HSE06-D3(BJ)": 7.06}, "band_edges_from_the_vacuum_eV": {"r²SCAN+rVV10": {"highest_filled": -10.82, "lowest_empty": -5.26}, "HSE06-D3(BJ)": {"highest_filled": -11.98, "lowest_empty": -4.92}}, "dipole_e_Å": 0.01, "positions_Å": "Zr25 15.18 11.83 17.91; F110 17.09 11.22 18.23; F116 15.98 12.85 16.23; F119 13.26 11.81 17.20; F124 15.23 10.32 16.52; F133 14.82 13.74 18.44; F143 14.66 11.03 19.52"}, {"state": "the surface with 1 Cl on its Zr atom and 1 F fewer", "formula": "Zr₃₂ClF₁₂₇", "other_starts_relaxed_by_dft_lie_higher_by_eV": [0.2, 0.25, 0.29], "bonded_neighbours_Å": {"Zr25": "F133 2.01, F110 2.03, F119 2.04, F124 2.05, F116 2.12, Cl160 2.32"}, "bonds_that_tie_it_to_the_surface_Å": {"Zr25": [2.01, 2.03, 2.04, 2.05, 2.12]}, "ligands'_bonds_to_metal_atoms_Å": ["Cl: Cl160–Zr25 2.32"], "rise_from_its_starting_place_Å": 0.0, "bader_charges_e": {"Zr25": 2.79, "Cl160": -0.56}, "gap_eV": {"r²SCAN+rVV10": 4.12, "HSE06-D3(BJ)": 5.16}, "dipole_e_Å": 0.05}, {"state": "the surface with 2 Cl on its Zr atom and 2 F fewer", "formula": "Zr₃₂Cl₂F₁₂₆", "other_starts_relaxed_by_dft_lie_higher_by_eV": [0.14, 0.14, 0.14, 0.15], "bonded_neighbours_Å": {"Zr25": "F119 2.12, F124 2.13, F116 2.16, F133 2.21, F110 2.23, Cl159 2.33, Cl160 2.40"}, "bonds_that_tie_it_to_the_surface_Å": {"Zr25": [2.12, 2.13, 2.16, 2.21, 2.23]}, "ligands'_bonds_to_metal_atoms_Å": ["Cl: Cl159–Zr25 2.33", "Cl: Cl160–Zr25 2.40"], "rise_from_its_starting_place_Å": 0.06, "bader_charges_e": {"Zr25": 2.71, "Cl159": -0.56, "Cl160": -0.61, "sum over the ligands": -1.17}, "gap_eV": {"r²SCAN+rVV10": 3.56, "HSE06-D3(BJ)": 4.55}, "band_edges_from_the_vacuum_eV": {"r²SCAN+rVV10": {"highest_filled": -8.83, "lowest_empty": -5.27}, "HSE06-D3(BJ)": {"highest_filled": -9.48, "lowest_empty": -4.92}}, "dipole_e_Å": 0.0, "positions_Å": "Zr25 15.21 11.90 17.97; F110 16.91 10.51 18.39; F116 15.88 12.89 16.18; F119 13.29 11.66 17.10; F124 15.34 10.39 16.48; F133 14.01 13.73 18.20; Cl159 14.31 10.86 19.86; Cl160 16.80 13.39 18.97"}, {"state": "HCl", "formula": "HCl", "bonded_neighbours_Å": {"H1": "Cl2 1.28"}, "bader_charges_e": {"H1": 0.29, "Cl2": -0.29}}, {"state": "HF", "formula": "HF", "bonded_neighbours_Å": {"H1": "F2 0.92"}, "bader_charges_e": {"H1": 0.72, "F2": -0.72}}, {"state": "the surface without its Zr atom and 4 F", "formula": "Zr₃₁F₁₂₄", "other_starts_relaxed_by_dft_lie_higher_by_eV": [0.0, 0.06, 0.11, 0.2], "bonded_neighbours_Å": {"F121": "Zr27 1.91", "F129": "Zr24 1.89", "F109": "Zr21 1.89", "Zr24": "F139 1.89, F129 1.89, F114 2.02, F115 2.12, F140 2.15, F120 2.17", "Zr21": "F109 1.89, F137 1.89, F138 2.05, F110 2.08, F112 2.13, F124 2.15", "Zr23": "F144 1.86, F111 2.04, F113 2.07, F116 2.07, F132 2.08, F123 2.09", "Zr26": "F89 2.03, F69 2.04, F120 2.05, F91 2.05, F67 2.09, F131 2.10, F128 2.11", "F116": "Zr23 2.07, Zr7 2.21"}, "gap_eV": {"r²SCAN+rVV10": 5.34, "HSE06-D3(BJ)": 6.87}, "dipole_e_Å": -0.05, "positions_Å": "Zr21 18.72 9.60 18.00; Zr23 11.12 11.19 16.97; Zr24 13.94 15.61 17.89; Zr26 16.74 14.57 15.05; F109 17.22 10.01 19.06; F116 12.07 10.85 15.17; F121 15.20 10.43 16.27; F129 13.27 13.93 18.42"}, {"state": "ZrF₂Cl₂", "formula": "ZrCl₂F₂", "bonded_neighbours_Å": {"Zr1": "F2 1.88, F3 1.88, Cl5 2.34, Cl4 2.34"}, "bader_charges_e": {"Zr1": 2.57, "F2": -0.67, "F3": -0.67, "Cl4": -0.61, "Cl5": -0.61}, "homo_lumo_gap_eV": {"r²SCAN+rVV10": 5.82, "HSE06-D3(BJ)": 6.76}, "positions_Å": "Zr1 8.02 7.86 7.96; F2 9.40 6.74 7.32; F3 6.59 6.77 8.53; Cl4 8.82 9.12 9.76; Cl5 7.30 9.26 6.23"}, {"state": "ZrF₄", "formula": "ZrF₄", "bonded_neighbours_Å": {"Zr1": "F5 1.90, F3 1.90, F2 1.90, F4 1.90"}, "bader_charges_e": {"Zr1": 2.75, "F5": -0.69}}, {"state": "SiCl₄", "formula": "SiCl₄", "bonded_neighbours_Å": {"Si1": "Cl3 2.02, Cl2 2.02, Cl5 2.02, Cl4 2.02"}, "bader_charges_e": {"Si1": 3.03, "Cl5": -0.76}}, {"state": "SiFCl₃", "formula": "SiCl₃F", "bonded_neighbours_Å": {"Si1": "F2 1.57, Cl3 2.01, Cl4 2.01, Cl5 2.01"}, "bader_charges_e": {"Si1": 3.14, "F2": -0.86, "Cl5": -0.76}}]}, "run_times": ["r²SCAN+rVV10 relaxation in our DFT code, with the learned potential PET-MAD choosing the steps, 20 runs (155 to 160 atoms): 52 to 249 s each on 16 vCPUs (AMD EPYC, AMD EPYC 9755).", "r²SCAN+rVV10 single point in our DFT code, with a search for lower electronic states, 20 runs (155 to 160 atoms): 105 to 149 s each on 16 vCPUs (AMD EPYC).", "search for low forms with the learned potential PET-MAD and D3(BJ), 5 runs (155 to 160 atoms): 1,865 to 4,653 s each on 16 vCPUs (AMD EPYC, Intel Xeon).", "search for low forms with the learned potential PET-MAD and D3(BJ), 3 runs (155 to 160 atoms): 2,904 to 3,748 s each on 32 vCPUs (AMD EPYC).", "rev-vdW-DF2 single point in our DFT code, with a search for lower electronic states, 5 runs (155 to 160 atoms): 51 to 72 s each on 16 vCPUs (AMD EPYC).", "RPBE single point in our DFT code, with a search for lower electronic states, 5 runs (155 to 160 atoms): 42 to 81 s each on 16 vCPUs (AMD EPYC, Intel Xeon 6975P-C).", "HSE06-D3(BJ) single point in our DFT code, with a search for lower electronic states, 3 runs (155 to 160 atoms): 21 to 23 s each on one H200.", "ωB97M-V single point in our DFT code, with a search for lower electronic states, 2 runs (160 atoms): 59 to 68 s each on one H200.", "HSE06-D3(BJ) single point in our DFT code, with a search for lower electronic states (160 atoms): 834 s on 16 vCPUs (AMD EPYC).", "ωB97M-V single point in our DFT code, with a search for lower electronic states (160 atoms): 3,132 s on 16 vCPUs (AMD EPYC).", "search for a molecule's low forms with the learned potential OrbMol-v2, 6 runs (2 to 5 atoms): 9 to 18 s each on 8 vCPUs (AMD EPYC, Intel Xeon).", "r²SCAN+rVV10 relaxation of a molecule in our DFT code, with the learned potential OrbMol-v2 choosing the steps, 6 runs (2 to 5 atoms): 12 to 17 s each on 16 vCPUs (AMD EPYC).", "r²SCAN+rVV10 single point of a molecule in our DFT code, with a search for lower electronic states, 6 runs (2 to 5 atoms): 31 to 46 s each on 8 vCPUs (AMD EPYC).", "rev-vdW-DF2 single point of a molecule in our DFT code, with a search for lower electronic states, 6 runs (2 to 5 atoms): 18 to 26 s each on 8 vCPUs (AMD EPYC).", "RPBE single point of a molecule in our DFT code, with a search for lower electronic states, 6 runs (2 to 5 atoms): 9 to 12 s each on 8 vCPUs (AMD EPYC).", "HSE06-D3(BJ) single point of a molecule in our DFT code, with a search for lower electronic states, 4 runs (2 to 5 atoms): 17 to 28 s each on 8 vCPUs (AMD EPYC).", "ωB97M-V single point of a molecule in our DFT code, with a search for lower electronic states, 4 runs (2 to 5 atoms): 60 to 99 s each on 8 vCPUs (AMD EPYC).", "HSE06-D3(BJ) single point in our DFT code, with a search for lower electronic states (155 atoms): 22 s on one H100.", "ωB97M-V single point in our DFT code, with a search for lower electronic states, 2 runs (155 atoms): 62 to 63 s each on one H100.", "HSE06-D3(BJ) single point of a molecule in our DFT code, with a search for lower electronic states, 2 runs (5 atoms): 12 s each on one H200.", "ωB97M-V single point of a molecule in our DFT code, with a search for lower electronic states (5 atoms): 14 s on one H100.", "ωB97M-V single point of a molecule in our DFT code, with a search for lower electronic states (5 atoms): 14 s on one H200.", "r²SCAN+rVV10 single point of the bulk crystal in our DFT code, with a search for lower electronic states (30 atoms): 18 s on 16 vCPUs (AMD EPYC).", "rev-vdW-DF2 single point of the bulk crystal in our DFT code, with a search for lower electronic states (30 atoms): 11 s on 16 vCPUs (AMD EPYC).", "RPBE single point of the bulk crystal in our DFT code, with a search for lower electronic states (30 atoms): 10 s on 16 vCPUs (AMD EPYC).", "HSE06-D3(BJ) single point of the bulk crystal in our DFT code, with a search for lower electronic states (30 atoms): 23 s on one H200.", "ωB97M-V single point of the bulk crystal in our DFT code, with a search for lower electronic states (30 atoms): 36 s on one H200."]}